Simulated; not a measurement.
{"material": "amorphous Al₂SiO₅", "defect": "Cl in place of O", "method": "These results are calculated by density functional theory, in the hybrid HSE06 unless a key names another functional. The film is modelled by 6 periodic cells, with no surface, which were chosen from 8 for a low energy, a wide gap and few dangling bonds. First the learned potential PET-MAD-S 1.6 quenched them from the melt at about 70 K/ps, with springs to keep hot anions from pairing. r²SCAN then aged each by keeping whichever of over 100 local disturbances lowered it, and r²SCAN+rVV10 relaxed it to zero stress. Plain r²SCAN then relaxed its atoms once more. Each site is a random O atom of a cell. The film only relaxes about the defect, and isn't melted or annealed with it, so an impurity that was there during growth may be bonded otherwise. Our plane-wave PAW DFT code relaxed each charge at fixed volume and spin, first in r²SCAN (500 eV) from distorted starts and from the neighbouring charges' structures, and then in HSE06 (450 eV) from the best of those, at the k-point (¼, ¼, ¼), with Γ too for the band edges. Spin–orbit coupling and zero-point motion are left out. Charged cells have Kumagai and Oba's correction, and vertical levels that of Gake et al., both in our own code, with the film's dielectric constants from perturbation theory in r²SCAN, at Γ in one to three of its cells.", "known_error": "In our tests, mostly on vacancies, H and main-group guests in oxides and nitrides, a site's thermodynamic level in HSE06 moved by 0.05 eV in VASP at the same structures (root mean square), by 0.2 in a cell four times as large, and by 0.2 with 60% more starts, which moved a mean of six sites by 0.1. Most hardly moved, and a few by 1 eV or more. Those starts moved HSE06's vertical levels by 0.4 eV, and formation energies in both HSE06 and r²SCAN by 0.2, apart from two sites in Si₃N₄. Where we compared them, HSE06's gaps of such cells lay from about 1.5 eV under measured ones (SiO₂ and AlN) to about 1 over (Nb₂O₅), so whether a level near an edge is in a real film's gap isn't settled.", "check_against_measurements": "In HSE06, eleven vertical levels in amorphous oxides were 0.9 eV from measured absorption, photoemission and detrapping energies (root mean square), which misses our bar of 0.6, though an absorption also has the attraction that these leave out. The error in a change was 1.2 eV, against 2.1 for predicting none. HSE06's thermodynamic levels in two silicate glasses failed against redox potentials in melts: under 80% of pairs were in order, and changes were worse than predicting none. A melt compensates each charge and these cells don't, and the errors follow the defect's charge, by about 1 eV for each unit.", "warnings": ["Some of these results are doubtful; see the notes after them."], "definitions": "A level is the Fermi level at which two relaxed charges are equal in energy, whatever barrier lies between them. A vertical level keeps the atoms of its first charge, and has no attraction between electron and hole. Each method's edges are its own highest filled and lowest empty levels of the same cell with nothing added. They can be tail states, and they and the film's own traps can lie on the miscoordinated atoms that a fast quench leaves. U is the level at which a charge gains an electron less that at which it loses one. It is given only at sites where every carrier is on or beside the defect, so its mean needn't be the difference of the mean levels. A carrier counts as spread if under about half of it lies in a sphere of 15 atoms' volume. So small a cell can't hold a shallow, hydrogen-like state. A state with no unpaired electron is spin-restricted. Each method has its own state of each charge, which is the lowest that it found, except that one with a spread carrier has to be 0.7 eV lower to count, and one with a carrier trapped elsewhere 0.5 eV. Charges that weren't tried can be lower, as the film itself can trap further carriers. A bond is any contact within 0.45 Å of the covalent radii's sum that no third atom bridges at over 80°. Formation energies have the Fermi level at the method's own valence edge, and exchange atoms with Cl₂ molecules and O₂ molecules. They leave out what the glass itself gained, where undoing the defect shows a gain. An atom's spin or share is that in its Voronoi cell.", "charges_tried": ["+1", "0", "−1"], "site": "3 of 6", "place_angstrom": [4.18, 0.28, 0.52], "bonds_of_the_O_that_was_there_in_r2scan": "Al at 1.74, Al at 1.83, Al at 1.86 Å", "the_host_cells_atoms_by_number_of_bonds_in_r2scan": {"Al": {"4": 16, "5": 12}, "O": {"2": 29, "3": 41}, "Si": {"4": 13, "5": 1}}, "structure_before_relaxing_made_from_the_r2scan_host": {"lattice_angstrom": [[10.836, -0.052, -0.068], [-0.042, 11.033, 0.379], [-0.039, 0.373, 11.604]], "positions_angstrom": {"Al1": [4.49, 10.91, 2.69], "Al2": [7.6, 1.71, 7.31], "Al3": [3.92, 1.87, 10.89], "Al4": [9.33, 0.58, 4.63], "Al5": [1.07, 10.72, 7.01], "Al6": [8.08, 1.33, 10.91], "Al7": [3.64, 9.95, 5.71], "Al8": [3.08, 2.95, 3.03], "Al9": [7.51, 7.66, 7.08], "Al10": [2.18, 7.51, 7.16], "Al11": [1.83, 11.22, 3.83], "Al12": [6.96, 8.62, 1.97], "Al13": [2.19, 4.21, 10.55], "Al14": [5.76, 9.87, 7.3], "Al15": [10.49, 7.97, 8.12], "Al16": [3.35, 7.99, 3.95], "Al17": [9.15, 9.67, 6.65], "Al18": [6.52, 4.99, 7.15], "Al19": [3.69, 4.76, 7.68], "Al20": [0.63, 6.58, 3.05], "Al21": [6.01, 3.89, 3.07], "Al22": [1.27, 1.67, 9.15], "Al23": [0.73, 4.82, 7.98], "Al24": [4.48, 9.98, 11.96], "Al25": [3.67, 1.08, 7.48], "Al26": [9.79, 9.84, 0.86], "Al27": [8.98, 8.54, 3.68], "Al28": [6.01, 0.95, 4.86], "O29": [10.24, 7.44, 3.68], "O30": [5.06, 4.54, 6.18], "O31": [5.78, 8.12, 7.89], "O32": [2.93, 9.26, 12.14], "O33": [4.68, 3.32, 11.36], "O34": [6.28, 11.39, 8.22], "O35": [3.66, 9.77, 3.82], "O36": [6.63, 1.58, 10.04], "O37": [5.32, 7.27, 10.34], "O38": [10.09, 2.98, 1.81], "O39": [1.07, 9.0, 7.48], "O40": [0.77, 4.08, 6.37], "O41": [5.44, 10.29, 5.57], "O42": [0.46, 4.22, 11.29], "O43": [1.55, 10.29, 2.42], "O44": [3.02, 5.22, 11.67], "O45": [6.98, 7.52, 0.69], "O46": [7.69, 6.14, 8.09], "O47": [8.68, 1.22, 3.03], "O48": [7.25, 7.9, 3.64], "O49": [7.74, 1.16, 5.55], "O50": [2.31, 2.41, 10.42], "O51": [10.23, 0.45, 0.96], "O52": [0.27, 0.42, 9.72], "O53": [9.72, 9.72, 8.47], "O54": [9.01, 9.88, 4.8], "O55": [10.26, 11.16, 6.45], "O56": [3.3, 7.43, 8.5], "O57": [2.97, 8.24, 5.68], "O58": [4.37, 3.88, 2.26], "O59": [5.69, 5.25, 0.71], "O60": [5.45, 10.11, 10.52], "O61": [1.9, 0.93, 7.68], "O62": [3.3, 1.22, 3.03], "O63": [0.28, 3.15, 8.94], "O64": [5.45, 9.47, 1.87], "O65": [0.24, 5.54, 1.71], "O66": [1.48, 5.52, 4.14], "O67": [8.82, 10.72, 10.93], "O68": [1.76, 3.27, 1.99], "O69": [2.75, 5.69, 6.45], "O70": [9.67, 4.9, 9.25], "O71": [4.7, 1.49, 6.03], "O72": [7.65, 5.92, 10.69], "O73": [6.75, 6.55, 5.87], "O74": [0.23, 9.13, 12.43], "O75": [4.26, 1.16, 9.24], "O76": [7.45, 0.59, 0.84], "O77": [3.0, 3.52, 4.79], "O78": [11.04, 1.0, 3.51], "O79": [6.07, 0.63, 3.05], "O80": [3.57, 3.02, 7.27], "O81": [3.94, 10.32, 7.51], "O82": [6.73, 5.32, 3.59], "O83": [9.31, 7.89, 6.76], "O84": [5.51, 2.81, 4.39], "O85": [8.62, 9.25, 2.06], "O86": [2.08, 10.88, 5.56], "O87": [7.45, 9.45, 6.97], "O88": [6.99, 2.94, 2.04], "O89": [8.87, 1.14, 8.38], "O90": [9.55, 7.43, 9.52], "O91": [2.03, 7.73, 2.71], "O92": [0.68, 6.58, 7.8], "O93": [9.08, 2.73, 10.78], "O94": [2.31, 4.74, 8.9], "O95": [7.19, 3.38, 7.35], "O96": [5.13, 5.57, 8.38], "O97": [4.78, 7.05, 3.93], "Si98": [5.76, 0.45, 9.37], "Si99": [4.46, 3.11, 5.73], "Si100": [4.83, 7.16, 8.81], "Si101": [6.31, 6.68, 4.28], "Si102": [10.15, 1.42, 2.19], "Si103": [8.62, 6.16, 9.44], "Si104": [10.14, 3.61, 10.1], "Si105": [9.62, 10.96, 9.47], "Si106": [6.41, 6.71, 11.4], "Si107": [1.71, 8.96, 1.54], "Si108": [1.9, 4.72, 5.42], "Si109": [0.46, 4.01, 1.42], "Si110": [4.44, 4.26, 0.63], "Si111": [7.24, 1.39, 2.17], "Cl112": [4.18, 0.28, 0.52]}}, "gap_in_hse06_ev": 5.9, "gap_in_r2scan_ev": 4.75, "levels": [{"charges": "+1/0", "above_valence_edge_in_hse06_ev": 5.47, "below_conduction_edge_in_hse06_ev": 0.44, "above_valence_edge_in_r2scan_ev": 4.48, "notes_on_hse06": ["Here a carrier lies mainly on the film's atoms beyond the defect's first neighbours at charge 0, in a trap that the film has anyway or that the defect made."]}, {"charges": "0/−1", "above_valence_edge_in_hse06_ev": 3.7, "below_conduction_edge_in_hse06_ev": 2.21, "above_valence_edge_in_r2scan_ev": 2.8, "notes_on_hse06": ["Here a carrier lies mainly on the film's atoms beyond the defect's first neighbours at charge 0 and −1, in a trap that the film has anyway or that the defect made."]}, {"charges": "+1/−1", "above_valence_edge_in_hse06_ev": 4.58, "below_conduction_edge_in_hse06_ev": 1.32, "above_valence_edge_in_r2scan_ev": 3.64, "notes_on_hse06": ["Here a carrier lies mainly on the film's atoms beyond the defect's first neighbours at charge −1, in a trap that the film has anyway or that the defect made."]}], "states_in_hse06": [{"charge": "+1", "unpaired_electrons": 0, "lowest_of_the_charges_tried_at_fermi_levels": "below 4.58 eV", "formation_energy_in_hse06_ev": 0.01, "formation_energy_in_r2scan_ev": 0.9, "correction_included_in_hse06_ev": 0.25, "bonds_of_the_added_Cl": "Al at 2.09, Al at 2.59 Å", "unpaired_electrons_tried_in_either_method": [0], "starts": {"HSE06": 1, "r²SCAN": 10}, "largest_force_ev_per_angstrom": 0.046, "relaxed_positions_of_atoms_that_moved_over_0.15_angstrom": {"Al1": [4.74, 10.67, 3.49], "Al3": [3.94, 2.17, 10.44], "Al7": [3.45, 9.82, 5.76], "Al8": [3.21, 2.78, 2.99], "Al10": [2.04, 7.51, 7.23], "Al11": [1.88, 11.07, 3.86], "Al12": [6.89, 8.7, 2.15], "Al16": [3.13, 7.73, 4.06], "Al22": [1.12, 1.79, 8.99], "Al23": [0.89, 4.81, 7.75], "Al24": [4.74, 9.63, 12.13], "Al28": [6.12, 1.15, 4.89], "O32": [3.08, 9.22, 12.23], "O33": [4.65, 3.64, 10.91], "O35": [3.43, 9.56, 3.93], "O37": [5.03, 7.38, 10.32], "O38": [10.19, 2.84, 1.75], "O40": [0.8, 4.11, 6.13], "O41": [5.26, 10.45, 5.34], "O44": [2.89, 5.21, 11.74], "O45": [6.11, 7.88, 0.8], "O46": [7.63, 6.24, 8.24], "O50": [2.26, 2.53, 10.14], "O51": [10.22, 0.27, 1.03], "O52": [0.26, 0.4, 9.48], "O53": [9.47, 9.65, 8.45], "O57": [2.81, 8.14, 5.78], "O58": [4.45, 3.67, 2.06], "O62": [3.43, 1.07, 3.32], "O63": [0.13, 3.41, 8.85], "O64": [5.47, 9.71, 2.17], "O65": [0.31, 5.38, 1.82], "O66": [1.82, 5.83, 4.15], "O68": [1.84, 3.12, 2.02], "O70": [9.04, 4.8, 9.84], "O71": [4.92, 1.61, 6.15], "O72": [7.55, 6.66, 10.88], "O75": [4.35, 1.2, 9.04], "O77": [3.1, 3.58, 4.68], "O79": [6.24, 0.75, 3.15], "O85": [8.61, 9.03, 1.99], "O86": [1.96, 10.79, 5.61], "O87": [7.32, 9.4, 6.65], "O90": [9.7, 7.31, 9.57], "O93": [9.36, 2.41, 10.78], "O97": [4.74, 7.06, 4.08], "Si103": [8.51, 6.29, 9.64], "Si106": [6.09, 6.96, 11.43], "Si108": [2.02, 4.77, 5.32], "Si109": [0.56, 3.89, 1.42], "Cl112": [3.95, 0.63, 0.58]}}, {"charge": "0", "unpaired_electrons": 1, "carriers": "some trapped elsewhere in the film", "formation_energy_in_hse06_ev": 5.48, "formation_energy_in_r2scan_ev": 5.38, "bonds_of_the_added_Cl": "Al at 2.18, Al at 2.56 Å", "atoms_with_most_spin": [{"atom": "Al3", "spin": 0.38, "from_the_added_atom_angstrom": 2.6, "bonds": "O at 1.72, O at 1.84, O at 1.90, O at 2.18, Cl at 2.56 Å"}, {"atom": "Al19", "spin": 0.23, "from_the_added_atom_angstrom": 5.6, "bonds": "O at 1.83, O at 1.86, O at 1.86, O at 1.88, O at 2.01 Å"}], "other_minima": [{"uncorrected_energy_over_this_in_hse06_ev": 0.2, "unpaired_electrons": 1}], "unpaired_electrons_tried_in_either_method": [1], "starts": {"HSE06": 3, "r²SCAN": 16}, "largest_force_ev_per_angstrom": 0.042, "relaxed_positions_of_atoms_that_moved_over_0.15_angstrom": {"Al1": [5.2, 10.09, 3.54], "Al3": [4.42, 2.52, 10.04], "Al6": [7.99, 1.38, 10.71], "Al7": [3.41, 9.77, 5.66], "Al10": [2.15, 7.48, 7.34], "Al11": [1.72, 11.38, 3.94], "Al12": [7.15, 8.49, 1.89], "Al14": [5.75, 9.84, 7.12], "Al16": [3.14, 7.6, 4.09], "Al19": [3.77, 4.54, 7.81], "Al24": [4.54, 10.09, 12.14], "Al25": [3.62, 1.04, 7.28], "Al28": [6.08, 1.11, 4.81], "O30": [5.11, 4.38, 6.32], "O32": [2.99, 9.42, 12.29], "O33": [4.98, 3.68, 11.17], "O34": [6.37, 11.18, 8.22], "O35": [3.67, 9.4, 3.91], "O36": [6.39, 1.6, 9.96], "O39": [1.02, 9.0, 7.63], "O40": [0.79, 4.28, 6.2], "O41": [5.43, 10.34, 5.32], "O43": [1.54, 10.35, 2.6], "O45": [7.21, 7.52, 0.54], "O50": [2.53, 2.5, 10.2], "O53": [9.57, 9.73, 8.49], "O56": [3.32, 7.56, 8.63], "O57": [2.81, 8.1, 5.8], "O59": [5.6, 5.52, 0.81], "O62": [3.15, 1.36, 3.49], "O64": [5.63, 9.37, 1.96], "O66": [1.86, 5.98, 4.26], "O69": [2.87, 5.66, 6.63], "O71": [4.94, 1.55, 6.12], "O74": [0.3, 9.29, 12.44], "O75": [4.24, 1.03, 8.97], "O77": [3.11, 3.77, 4.68], "O78": [10.93, 1.12, 3.6], "O79": [6.22, 0.57, 3.06], "O80": [3.31, 2.91, 7.0], "O81": [3.97, 10.3, 7.29], "O86": [1.91, 10.72, 5.57], "O87": [7.39, 9.38, 6.68], "O89": [8.72, 1.16, 8.57], "O97": [4.76, 6.94, 4.04], "Si98": [5.68, 0.31, 9.29], "Si107": [1.73, 9.09, 1.64], "Si108": [2.07, 4.9, 5.45], "Cl112": [4.22, 0.79, 0.59]}}, {"charge": "−1", "unpaired_electrons": 0, "carriers": "some trapped elsewhere in the film", "lowest_of_the_charges_tried_at_fermi_levels": "above 4.58 eV", "formation_energy_in_hse06_ev": 9.17, "formation_energy_in_r2scan_ev": 8.18, "correction_included_in_hse06_ev": 0.15, "bonds_of_the_added_Cl": "Al at 2.24, Al at 2.25 Å", "shortest_new_or_shortened_unbridged_contacts_between_the_films_cations": ["Al24–Si98 at 2.41 Å"], "trapped_pairs": [{"what": "a pair of electrons", "mainly_on": [{"atom": "Si98", "share": 0.24, "from_the_added_atom_angstrom": 3.3, "bonds": "O at 1.56, O at 1.70, O at 1.71, Al at 2.41 Å"}, {"atom": "Al24", "share": 0.21, "from_the_added_atom_angstrom": 2.3, "bonds": "O at 1.69, O at 1.80, Cl at 2.25, Si at 2.41 Å"}, {"atom": "O60", "share": 0.15, "from_the_added_atom_angstrom": 4.8, "bonds": "Si at 1.56, Al at 1.77 Å"}]}], "unpaired_electrons_tried_in_either_method": [0, 2], "starts": {"HSE06": 1, "r²SCAN": 34}, "largest_force_ev_per_angstrom": 0.051, "relaxed_positions_of_atoms_that_moved_over_0.15_angstrom": {"Al1": [5.29, 10.11, 3.64], "Al3": [4.39, 2.07, 10.44], "Al6": [7.9, 1.32, 10.75], "Al11": [1.71, 11.31, 3.98], "Al12": [7.17, 8.51, 1.89], "Al14": [5.83, 9.95, 7.48], "Al16": [3.25, 7.83, 4.05], "Al22": [1.42, 1.66, 9.08], "Al24": [4.49, 10.06, 12.29], "Al25": [3.87, 0.99, 7.38], "Al26": [9.88, 9.96, 0.9], "Al28": [6.04, 1.01, 5.13], "O31": [5.73, 8.01, 7.62], "O32": [2.96, 9.35, 12.49], "O33": [4.92, 3.58, 11.08], "O34": [6.03, 11.9, 7.4], "O35": [3.67, 9.56, 3.86], "O36": [6.21, 1.31, 10.19], "O37": [5.43, 7.34, 10.21], "O39": [1.06, 9.0, 7.63], "O41": [5.43, 10.22, 5.41], "O43": [1.33, 10.15, 2.78], "O45": [7.1, 7.54, 0.54], "O49": [7.96, 1.29, 5.5], "O50": [2.58, 2.46, 10.21], "O51": [10.4, 0.54, 1.0], "O52": [0.23, 0.52, 9.56], "O59": [5.61, 5.43, 0.7], "O60": [6.21, 9.97, 9.22], "O62": [2.97, 1.39, 3.24], "O64": [5.67, 9.4, 2.05], "O68": [1.71, 3.47, 1.98], "O71": [4.2, 1.42, 5.63], "O73": [6.86, 6.48, 5.79], "O75": [4.18, 0.76, 9.2], "O78": [10.96, 1.14, 3.62], "O79": [6.25, 0.59, 3.22], "O80": [3.81, 2.95, 7.37], "O84": [5.65, 2.82, 4.54], "O86": [1.98, 10.69, 5.59], "O89": [8.55, 1.1, 8.56], "O95": [7.32, 3.5, 7.34], "Si98": [5.45, -0.17, 9.84], "Si107": [1.66, 8.97, 1.76], "Cl112": [4.02, 0.77, 0.83]}}], "notes_on_the_results": {"warnings": ["HSE06 often shares a hole between two O in silica, as at five of our six sites of Al there, where spin resonance finds it on one."]}}